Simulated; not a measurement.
{"formula": "Sc4Au5In", "space_group": "P4/mmm", "property": "optical response and colour of a metal", "method": {"name": "r²SCAN", "program": "dft", "known_error": "In our tests on 21 metals, its reflectance near 633 nm missed the measured one by 4 percentage points in the median, but by 19 to 28 in copper, TiN and AuAl₂, and in an earlier test by 38 in VN."}, "notes": ["The spectrum is that of independent particles, without local fields or spin–orbit coupling. The free electrons' damping isn't calculated, but taken as 0.1 eV. The transitions between bands are smeared by 0.1 eV, and their lifetimes, which would smooth peaks and dips, are left out.", "A reflectance is a flat surface's at normal incidence, and the colour is that of its mirror reflection in daylight. They and ε are means over polarisations. The film is free-standing and has that mean ε, and the sunlight is AM1.5G. The sphere is far smaller than the wavelength, and a value for a range is a mean over photon energy.", "r²SCAN puts the filled d bands of Au too high, so any transitions from them begin too low, in a true metal by some tenths of an eV.", "The lowest plasmon is taken as the first energy at which ε₁ rises through zero with an ε₂ under 2, or under 5 if that zero is sharp. The strongest peak of energy loss can lie far higher. Over 8 eV ε₁ often grazes zero, so the plasmon can be many eV wide, and another zero could have counted. Its energy hasn't been tested against measurement."], "values": {"unscreened_plasma_energy_of_free_electrons_eV": 4.77, "least_unscreened_plasma_energy_over_polarisations_eV": 4.24, "polarisation_of_plasmon_and_onset": "across c", "lowest_plasmon_eV": 11.92, "interband_onset_eV": null, "reflectance_percent": {"450 nm": 42, "550 nm": 49, "633 nm": 55, "650 nm": 57}, "permittivity_at_633_nm": {"ε1": -4.7, "ε2": 12}, "interband_ε2": {"0.5 eV": 74, "0.75 eV": 40, "1 eV": 33, "1.25 eV": 24, "1.5 eV": 18, "2 eV": 12, "3 eV": 9.5, "5 eV": 8.6}, "plasmonic_quality_−ε1/ε2_at_633_nm": 0.39, "colour_CIELAB": {"L*": 76, "a*": 2, "b*": 9, "C*": 9}, "sunlight_absorbed_by_an_opaque_piece_percent": 39, "daylight_through_a_10_nm_film_percent": 38, "width_of_hyperbolic_range_eV": 0.0, "absorption_of_a_small_sphere_in_water_um2_per_um3": {"400 to 700 nm": 23, "700 to 1350 nm": 5.8}, "mean_interband_ε2_from_800_to_2500_nm": 34}, "structure": {"cell": {"a": 3.416, "c": 16.746}, "sites": [["Sc", "2g", 0, 0, 0.0999], ["Sc", "2g", 0, 0, 0.3008], ["Au", "1c", 0.5, 0.5, 0], ["Au", "2h", 0.5, 0.5, 0.199], ["Au", "2h", 0.5, 0.5, 0.3895], ["In", "1b", 0, 0, 0.5]], "relaxed_in": "r²SCAN", "starting_structure": "a calculated one from the Alexandria database"}, "ground_state": {"method": "r²SCAN", "program": "dft", "energy_above_hull_meV_per_atom": 81, "magnetic_order": "none"}, "notes_on_the_results": {"notes": ["The free electrons' plasma energy is 4.77 eV (5.0 across c and 4.2 along c). The plasmon is given for light polarised across c, where the crystal conducts best. That polarisation's ε₁ first rises through zero at 2.67 eV, but with an ε₂ of 9.8 that is too damped to count as a plasmon. The lowest zero that is sharp, or has little loss, is the plasmon at 11.92 eV.", "For light polarised across c, the ε₂ of the transitions between bands is already over 1 at 0.3 eV, the lowest energy that is looked at, so no onset is given. A clear window, in which it stays under 1 just above the plasmon, is looked for only where the plasmon lies under 5 eV.", "At 633 nm, depending on the polarisation, it reflects 56% across c and 53% along c, a contrast of 3 points.", "The absorption of a small sphere of it in water has no strong, clear peak between 0.5 and 5 eV, but rises to 50 μm² per μm³ by 5 eV. The sphere's plasmon needs ε₁ near −3.5 and a small ε₂.", "From 4.97 eV to 5.20 eV, ε₁ is negative for one polarisation and positive for another, and that is the widest of several such stretches. But to count as hyperbolic it has to be larger in size than ε₂ in both, and no such range is 0.05 eV wide. Within that stretch it comes nearest at 5.08 eV, where ε is 0.85 + 8.3i across c and −0.61 + 8.4i along c."]}, "run_times": {"this_property": ["r²SCAN single point with independent-particle optics (10 atoms, 324 k-points, 162-point k-mesh for the optics, 157 bands, k·p interpolation between the k-points): 80 s on 4 vCPUs (AMD EPYC)."]}}